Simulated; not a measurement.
{"formula": "Sc3Ag3Au2", "space_group": "P-62m", "property": "Bader charges", "method": {"name": "r²SCAN, with Bader's analysis of the density", "program": "our DFT code", "known_error": "In our tests on over 100 crystals, our DFT code's and VASP's mean charges of an element differed by 0.01 e in the median, and by about 0.3 e at most, in perchlorates, where our DFT code's match a calculation with all the electrons."}, "notes": ["A Bader charge is not an oxidation state: in a salt it's usually smaller, and in an alloy it also counts how the atoms share the space.", "Our own script averages the atoms' charges, and gives any maximum of the density on a bond between two like atoms of a non-metal or metalloid to those atoms.", "Electrons between the atoms, as in an electride, count as an atom's unless the density has a maximum there.", "The values leave out spin–orbit coupling."], "structure": {"cell": {"a": 7.324, "c": 3.375}, "sites": [["Sc", "3f", 0.4071, 0, 0], ["Ag", "3g", 0.7746, 0, 0.5], ["Au", "2d", "1/3", "2/3", 0.5]], "relaxed_in": "r²SCAN", "starting_structure": "a calculated one from the Alexandria database"}, "values": {"mean_charges_e": {"Sc": 1.64, "Ag": -0.58, "Au": -1.6}, "mean_basin_volumes_Å3": {"Sc": 11.3, "Ag": 23.5, "Au": 26.2}}, "ground_state": {"method": "r²SCAN", "program": "our DFT code", "energy_above_hull_meV_per_atom": 55, "magnetic_order": "none"}, "run_times": {"this_property": ["Our DFT code, r²SCAN single point with Bader charges (8 atoms, 735 k-points): 27 s on 4 vCPUs (AMD EPYC)."]}}